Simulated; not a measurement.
{"formula": "Y2Al2Ge2C", "space_group": "I4/mmm", "property": "optical response and colour of a metal", "method": {"name": "r²SCAN", "program": "dft", "known_error": "In our tests on 21 metals, its reflectance near 633 nm missed the measured one by 4 percentage points in the median, but by 19 to 28 in copper, TiN and AuAl₂, and in an earlier test by 38 in VN."}, "notes": ["The spectrum is that of independent particles, without local fields or spin–orbit coupling. The free electrons' damping isn't calculated, but taken as 0.1 eV. The transitions between bands are smeared by 0.1 eV, and their lifetimes, which would smooth peaks and dips, are left out.", "A reflectance is a flat surface's at normal incidence, and the colour is that of its mirror reflection in daylight. They and ε are means over polarisations. The film is free-standing and has that mean ε, and the sunlight is AM1.5G. The sphere is far smaller than the wavelength, and a value for a range is a mean over photon energy.", "The lowest plasmon is taken as the first energy at which ε₁ rises through zero with an ε₂ under 2, or under 5 if that zero is sharp. The strongest peak of energy loss can lie far higher. Over 8 eV ε₁ often grazes zero, so the plasmon can be many eV wide, and another zero could have counted. Its energy hasn't been tested against measurement."], "structure": {"cell": {"a": 4.122, "c": 14.9}, "sites": [["Y", "4e", 0, 0, 0.1606], ["Al", "4c", 0, 0.5, 0], ["Ge", "4e", 0, 0, 0.3684], ["C", "2a", 0, 0, 0]], "relaxed_in": "r²SCAN", "starting_structure": "a calculated one from the Alexandria database"}, "values": {"unscreened_plasma_energy_of_free_electrons_eV": 2.63, "least_unscreened_plasma_energy_over_polarisations_eV": 2.29, "polarisation_of_plasmon_and_onset": "across c", "lowest_plasmon_eV": 15.89, "interband_onset_eV": null, "reflectance_percent": {"450 nm": 46, "550 nm": 54, "633 nm": 54, "650 nm": 54}, "permittivity_at_633_nm": {"ε1": 6.3, "ε2": 26}, "interband_ε2": {"0.5 eV": 21, "0.75 eV": 21, "1 eV": 24, "1.25 eV": 23, "1.5 eV": 23, "2 eV": 26, "3 eV": 12, "5 eV": 11}, "colour_CIELAB": {"L*": 78, "a*": -1, "b*": 8, "C*": 8}, "sunlight_absorbed_by_an_opaque_piece_percent": 49, "daylight_through_a_10_nm_film_percent": 21, "width_of_hyperbolic_range_eV": 0.0, "absorption_of_a_small_sphere_in_water_um2_per_um3": {"400 to 700 nm": 14, "700 to 1350 nm": 4.4}, "mean_interband_ε2_from_800_to_2500_nm": 22}, "ground_state": {"method": "r²SCAN", "program": "dft", "energy_above_hull_meV_per_atom": 46, "magnetic_order": "none"}, "notes_on_the_results": {"notes": ["The free electrons' plasma energy is 2.63 eV (2.8 across c and 2.3 along c). The plasmon is given for light polarised across c, where the crystal conducts best. That polarisation's ε₁ first rises through zero at 0.60 eV, but with an ε₂ of 28 that is too damped to count as a plasmon. The lowest zero that is sharp, or has little loss, is the plasmon at 15.89 eV.", "Up to 8 eV, the mean ε₂ of the transitions between bands has a local peak of 25 at 1.9 eV. For light polarised across c, the ε₂ of the transitions between bands is already over 1 at 0.3 eV, the lowest energy that is looked at, so no onset is given. A clear window, in which it stays under 1 just above the plasmon, is looked for only where the plasmon lies under 5 eV.", "At 633 nm, depending on the polarisation, it reflects 53% across c and 58% along c, a contrast of 5 points.", "The absorption of a small sphere of it in water has no strong, clear peak between 0.5 and 5 eV, but rises to 45 μm² per μm³ by 5 eV. The sphere's plasmon needs ε₁ near −3.5 and a small ε₂.", "From 3.31 eV to 4.37 eV, ε₁ is negative for one polarisation and positive for another, and that is the widest of several such stretches. But to count as hyperbolic it has to be larger in size than ε₂ in both, and no such range is 0.05 eV wide. Within that stretch it comes nearest at 4.08 eV, where ε is 4.6 + 13i across c and −1.8 + 11i along c."]}, "run_times": {"this_property": ["r²SCAN single point with independent-particle optics (7 atoms, 512 k-points, 79 bands, k·p interpolation between the k-points): 47 s on 4 vCPUs (AMD EPYC)."]}}